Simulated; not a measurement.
{"fragment": "C2H4", "formula": "C2H4", "covered_by": "CO*, 4 in the cell, or 3.9 a nm²", "face": "Ir(111)", "about": "Part of a network of reactions for the thermal atomic layer deposition of Ir on itself. The slab was cut from the crystal at rev-vdW-DF2's lattice (a = 3.859 Å), and is 11.1 Å thick, with its lowest 67% of atoms held. In rev-vdW-DF2's tests of this slab with Cl, CO and an adatom, a finer k-mesh than the energies' moved an energy of adsorption by up to 0.02 eV (1.0%), a wider cell (where the site was the same) by 0.05 eV (2.3%), and more held layers by 0.06 eV (2.9%), where the percentages are of those energies' mean size.", "method": "Plane-wave PAW DFT in our DFT code. rev-vdW-DF2 made the structures and vibrations, from starts that learned potentials proposed, and r²SCAN+rVV10, optB88-vdW and RPBE are single points on those structures. optB88-vdW is close kin to rev-vdW-DF2, so their agreement shows little. RPBE has no dispersion, so it binds large fragments too weakly, to the slab and to each other. A star marks what is adsorbed. Energies are electronic, with no zero-point energy unless they say so. PET-MAD ran with D3 dispersion. The slab is Ir96, with its lowest 64 atoms held, in a cell of 1.03 nm² by 27.5 Å, with a dipole correction. Its k-mesh is 2×2 shifted for structures and 3×3 shifted for energies, which are extrapolated from a Gaussian smearing of 0.2 eV. Each energy had a search for lower electronic states. rev-vdW-DF2's also tested for a magnet, and the other methods have spin only where it found one. In a bond or a structure the slab's atoms are marked (s) and the layer's (l), and z is from the slab's highest atom under the layer alone. Atoms count as bonded within 1.22 times the sum of their covalent radii plus 0.1 Å, and hollows of different stacking aren't told apart. Wavenumbers are with the slab held still, so by the reduced mass the stretch of a bond to one of its atoms is too low, by up to about half where that atom is much the lighter. The layer is held still too, so the stretch of a heavy atom's bond to one of its light atoms can be several times too low. The layer's copies are spectators, and whatever the equation names is added to them. Every structure has that same count, which stay whole on the slab but are arranged anew, and its energy is taken against the layer alone, as its own search arranged it, which needn't be the lowest way. What is added can squeeze the spectators into the rest of a small cell, which can cost more than on a wide face at this coverage. Only a metal atom that is added, bare or in a complex, may bond to spectators, and not if one of its ligands is their like. Any other bond to one counts as another species, and so as another step. Whether such a layer would form, or last at a process's temperature, isn't tested here.", "the_layer_alone_in_rev-vdW-DF2": {"copies_by_their_bonds": {"C to 1 Ir": 4}}, "known_errors": ["Against 9 binding energies of H, O and small molecules on Ru, Rh and Ir, derived from measurements, the mean absolute error was 0.33 eV (29% of the mean size) in rev-vdW-DF2, 0.49 (43%) in r²SCAN+rVV10, 0.33 (29%) in optB88-vdW and 0.29 (25%) in RPBE. In rev-vdW-DF2, all of them were too strong. RPBE's error is mostly that of NH₃ and two alkanes, which it binds too weakly or not at all. In rev-vdW-DF2, 7 differences between them of over 0.2 eV (0.61 on average) were 25% off, and 100% had the right sign. So rev-vdW-DF2 missed our pass mark (0.2 eV and 25%, with differences under 50% off and 85% right in sign). Trends between faces are barely tested. No measured case had a halogen, a precursor or a large ligand, or was on Mo or a compound.", "That check is of clean faces. Among spectators only two values were checked, water's binding among O on Ru and CO's barrier to burning among O on Rh (with 0.44 of a layer, against the measured 0.5), and the mean absolute error was 0.18 eV (20% of the mean size) in rev-vdW-DF2, 0.33 (37%) in r²SCAN+rVV10, 0.18 (21%) in optB88-vdW and 0.27 (30%) in RPBE. These are too few for a pass.", "A lower arrangement may exist. A fragment that is no step's reactant has seldom had such a start.", "Of 161 random states and tops on covered faces, a search twice as long from another seed found one lower by over 0.1 eV for 29 (18%), by 1.12 eV at most, and only a higher one for 25. It found one for 1 of the 2 that had none.", "In 14 random cases with no spin in the narrower cells, VASP's r²SCAN+rVV10 gave the saddles' heights over their two ends within 0.008 eV of this program's on average (1.0% of their mean size), and 0.04 eV at worst."], "search": "The learned potential PET-MAD relaxed 72 starts, and then 32 changes to the lowest. Another learned potential relaxed the lowest again. DFT relaxed 4 of the proposed structures.", "reaction": "C2H4(g) → C2H4*", "its_energy_eV": {"covered": {"rev-vdW-DF2": -1.19, "r²SCAN+rVV10": -1.44, "optB88-vdW": -1.14, "RPBE": -0.19, "range": "1.25 eV, 126% of their mean size (0.30 eV without RPBE)", "signs": "agree"}, "clean": {"rev-vdW-DF2": -1.39, "r²SCAN+rVV10": -1.6, "optB88-vdW": -1.35, "RPBE": -0.61}}, "rise_from_the_clean_face_eV": {"rev-vdW-DF2": 0.2, "r²SCAN+rVV10": 0.16, "optB88-vdW": 0.21, "RPBE": 0.41, "range": "0.25 eV, 102% of their mean size (0.05 eV without RPBE)", "signs": "agree"}, "in_rev-vdW-DF2": {"bonded": "C to 1 Ir (×2)", "bonded_on_the_clean_face": "C to 1 Ir (×2)", "bonds_to_the_slab_Å": {"C1–Ir(s)": [2.16], "C4–Ir(s)": [2.16]}, "own_bonds_Å": {"C1–H2": 1.1, "C1–H3": 1.1, "C1–C4": 1.49, "C4–H5": 1.1, "C4–H6": 1.1}, "bader_charge_e": -0.1, "bader_charges_e": {"C1": -0.1, "H2": 0.03, "H3": 0.03, "C4": -0.11, "H5": 0.03, "H6": 0.03}, "work_function_eV": {"the_layer_alone": 5.99, "with_it": 5.73}, "wavenumbers_cm-1": "123 150 202 421 518 628 736 945 986 1046 1050 1189 1386 1408 2950 2960 3013 3036", "to_the_nearest_spectators_Å": ["C4–C(l) 3.19", "C1–C(l) 3.20", "H6–C(l) 3.85"], "structure_Å": "C1 0.00 0.00 1.92; H2 -0.45 0.90 2.35; H3 -0.44 -0.90 2.36; C4 1.49 0.01 1.92; H5 1.94 -0.89 2.37; H6 1.93 0.92 2.35; Ir(s) -0.60 0.00 -0.15; Ir(s) 2.06 0.00 -0.16; C(l) 4.68 0.02 1.81; C(l) -3.20 0.01 1.81; C(l) 2.10 4.73 1.84"}, "run_times": ["a search for a fragment's layers with the learned potential PET-MAD (136 atoms): 3,047 s on 16 vCPUs (AMD EPYC).", "anneals by molecular dynamics, and relaxations with a learned potential, and not DFT (104 atoms): 102 s on one shared H100.", "relaxations with a learned potential, and not DFT, 2 runs (104 to 110 atoms): 1 to 2 s each on one shared H100.", "rev-vdW-DF2 relaxation of a slab in our DFT code, 9 runs (104 to 110 atoms): 62 to 602 s each on 16 vCPUs (AMD EPYC, Intel Xeon).", "rev-vdW-DF2 single point on a slab in our DFT code, with a search for lower electronic states, 3 runs (104 to 110 atoms): 61 to 556 s each on 16 vCPUs (AMD EPYC, Intel Xeon).", "a search for a fragment's poses with the learned potential PET-MAD (102 atoms): 135 s on 16 vCPUs (AMD EPYC).", "a search for a fragment's poses among spectators with the learned potential PET-MAD (110 atoms): 410 s on 16 vCPUs (AMD EPYC).", "r²SCAN+rVV10 single point on a slab in our DFT code, with a search for lower electronic states, 2 runs (104 to 110 atoms): 226 to 371 s each on 16 vCPUs (AMD EPYC).", "optB88-vdW single point on a slab in our DFT code, with a search for lower electronic states, 2 runs (104 to 110 atoms): 69 to 203 s each on 16 vCPUs (AMD EPYC, Intel Xeon).", "RPBE single point on a slab in our DFT code, with a search for lower electronic states, 2 runs (104 to 110 atoms): 55 to 198 s each on 16 vCPUs (AMD EPYC, Intel Xeon).", "rev-vdW-DF2 force constants of an adsorbate by finite differences in our DFT code (110 atoms): 2,265 s on 16 vCPUs (Intel Xeon)."]}